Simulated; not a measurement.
{"formula": "SrFeSn3", "space_group": "I4mm", "property": "magnetic moments under pressure", "method": {"name": "r²SCAN, from cells of slightly less and more volume with the shape and atoms relaxed, at 0 K", "program": "dft", "known_error": "In our tests of r²SCAN on three strongly magnetic metals, the net moment's fall with pressure was within 12% of the measured one in two of them, but three times too small in YFe₂, and in 29 crystals whose d ln m/d ln V was 1 or more, another meta-GGA found no magnetic order in half, and typically differed by a factor of two in the rest."}, "notes": ["The values leave out spin–orbit coupling.", "The remaining notes are on the crystal's structure and ground state.", "r²SCAN puts the magnetic metals Cr, Fe and Co too low in energy beside many of their compounds, so one that has been made can seem unstable, most of all where that element is among its competing phases. r²SCAN puts grey tin, the reference for Sn, about 0.1 eV per atom too far below white tin, the metal (against the real difference in Mehl et al., arXiv:2010.07168). So a metal's formation energy can be about 0.1 eV too high for each Sn atom, as our fit to measured intermetallics also finds, with a wide scatter. That changes its energy above the hull only where elemental Sn is a competing phase.", "r²SCAN can give a metal moments that are too large, or that the real one lacks, and can choose the wrong order."], "values": {"log_moment_slope_with_log_volume": 1.34, "hydrostatic_bulk_modulus_GPa": 49.9}, "structure": {"cell": {"a": 4.85, "c": 10.99}, "sites": [["Sr", "2a", 0, 0, 0], ["Fe", "2a", 0, 0, 0.3302], ["Sn", "2a", 0, 0, 0.5597], ["Sn", "4b", 0, 0.5, 0.2453]], "relaxed_in": "r²SCAN", "starting_structure": "a calculated one from the Alexandria database"}, "ground_state": {"method": "r²SCAN", "program": "dft", "energy_above_hull_meV_per_atom": 170, "magnetic_order": "ferromagnetic"}, "notes_on_the_results": {"notes": ["With 2% less and more volume (steps of 0.02 in ln V), and the shape and atoms relaxed, in the same magnetic order, the pressure changes by +1.05 and −0.94 GPa, which is a bulk modulus of 49.9 GPa. Each 1% of volume changes a by 0.34% and c by 0.32%.", "The integral of the spin density's size, which is 0.63 μB per atom, changes by −2.77% when squeezed and by +2.58% when stretched, so d ln m/d ln V is 1.34. The net moment changes by −0.053 and +0.063 μB per formula unit."]}, "run_times": {"this_property": ["r²SCAN relaxation in a fixed cell, 7 runs (5 atoms, 800 k-points, spin-polarised): from 17 s to 28 s (both of those: 2 steps) on 16 vCPUs (Intel Xeon), summing to 2.7 min."]}}